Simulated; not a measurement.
{"material": "amorphous Dy₀.₈Zr₀.₂O₁.₆ on GaN", "family": "amorphous insulators on GaN and silicon carbide", "design": {"channel": "GaN", "host": "Dy", "guest": "Zr", "share": 0.2, "nitrogen": 0}, "what": "one periodic stack of amorphous Dy₀.₈Zr₀.₂O₁.₆ and GaN(0001), with two interfaces", "formula": "Dy32Ga120Zr8H18N120O73", "method": "Quenched from the melt with the learned potential PET-MAD, and partly relaxed in r²SCAN (our DFT code) with the channel's inner planes held. The barriers use this stack's line-up, HSE06 edges for the channel, and dielectric-dependent PBE0 edges for the vibrating glass. The channel is two mirrored halves, whose backs are capped with hydrogen and face each other across a gap.", "check_against_measurements": {"summary": "Barriers for holes were compared with 18 photoemission values from three groups, mostly of simple oxides on GaN. A change of insulator within one group's values was 0.63 eV off, against 1.03 eV for predicting no change, but among the metal oxides alone it was hardly better than predicting no change. Barriers for electrons failed the same check (1.6 eV off, no better than no change), and oxynitrides, the interface's own dipole and the other properties are unchecked.", "properties": {"barrier for holes": {"bar": "missed, with an error in a change of 0.63 eV, where 0.5 was allowed and predicting no change gives 1.03", "least_change_taken_as_resolved": "0.65 eV"}}, "failed": {"barrier for electrons": "an error in a change of 1.63 eV, against a bar of 0.50 and 1.60 for predicting no change"}}, "known_limit": "Against 12 measured cases on GaN and SiC, ten of this method's conduction edges were within about 0.8 eV, as often high as low. MgO's was about 3 eV too low, and that of an oxide of Al and Ti 1.5 eV too high. So a change in the barrier for electrons between insulators was no better than predicting none. Where our DFT code holds a lanthanide's 4f shell in the core, it uses pslibrary's PAW files with an added f projector. That projector was set by agreement with VASP, so a repeat in VASP isn't wholly independent.", "caveats": ["The learned potential treated Dy as Y. DFT has Dy with its 4f shell in the core, so the edges leave out any 4f levels.", "By our own rule, a cell is partly crystallised if its cations' strongest Bragg peak is over half a perfect crystal's. Glassy ones have 0.15 to 0.4 of it, and some lie between.", "The hybrid's gaps of these glasses can miss those of real films by about 2 eV either way. Silica's is 9.9 eV against a measured 8.9 (Afanas'ev and Stesmans, 2000), and MgO's barriers on GaN are 2.3 eV for holes and 0.1 for electrons, against a measured 1.2 and 2.8 (Supardan and colleagues, 2019)."], "quench_ps": 13.8, "partly_crystallised": false, "strongest_bragg_peak_of_the_cations": 0.333, "barriers_ev": {"electrons": 2.079, "holes": 0.635}, "r2scan_gap_at_one_k_point_ev": 2.326, "largest_force_left_ev_angstrom": 0.143, "structure_from_learned_potential": {"lattice_angstrom": [[9.567, 5.524, 0.0], [-9.567, 5.524, 0.0], [0.0, 0.0, 45.725]], "sites_fractional": [["Ga", 0.9939, 0.4886, 0.6142], ["Ga", 0.1633, 0.8314, 0.6055], ["Ga", 0.0045, 0.0062, 0.6131], ["Ga", 0.1707, 0.3417, 0.6167], ["Ga", 0.34, 0.6754, 0.614], ["Ga", 0.3331, 0.1715, 0.6061], ["Ga", 0.5009, 0.5045, 0.6182], ["Ga", 0.6742, 0.8325, 0.6127], ["Ga", 0.49, 0.005, 0.6144], ["Ga", 0.6684, 0.3318, 0.6168], ["Ga", 0.8333, 0.6593, 0.6152], ["Ga", 0.8268, 0.1579, 0.614], ["N", 0.1646, 0.6638, 0.6003], ["N", 0.3268, 0.0013, 0.5973], ["N", 0.1686, 0.1744, 0.5991], ["N", 0.3371, 0.5059, 0.6007], ["N", 0.5064, 0.8431, 0.6001], ["N", 0.5024, 0.3373, 0.6014], ["N", 0.6679, 0.6615, 0.6001], ["N", 0.8377, 0.9994, 0.5984], ["N", 0.6611, 0.1656, 0.6], ["N", 0.8321, 0.4958, 0.5996], ["N", 0.9968, 0.8324, 0.5997], ["N", 0.9988, 0.3257, 0.6], ["Ga", 0.1663, 0.6635, 0.5563], ["Ga", 0.3347, 0.0006, 0.5545], ["Ga", 0.1651, 0.1683, 0.5561], ["Ga", 0.3343, 0.5001, 0.5579], ["Ga", 0.5015, 0.835, 0.5573], ["Ga", 0.5037, 0.3372, 0.5571], ["Ga", 0.6663, 0.6654, 0.5575], ["Ga", 0.8332, 0.0003, 0.5565], ["Ga", 0.6665, 0.1672, 0.5575], ["Ga", 0.833, 0.4992, 0.5573], ["Ga", 0.9968, 0.8328, 0.5562], ["Ga", 0.9999, 0.3316, 0.5575], ["N", 0.0, 0.5, 0.5428], ["N", 0.1667, 0.8333, 0.5428], ["N", 0.0, 0.0, 0.5428], ["N", 0.1667, 0.3333, 0.5428], ["N", 0.3333, 0.6667, 0.5428], ["N", 0.3333, 0.1667, 0.5428], ["N", 0.5, 0.5, 0.5428], ["N", 0.6667, 0.8333, 0.5428], ["N", 0.5, 0.0, 0.5428], ["N", 0.6667, 0.3333, 0.5428], ["N", 0.8333, 0.6667, 0.5428], ["N", 0.8333, 0.1667, 0.5428], ["Ga", 0.0, 0.5, 0.5], ["Ga", 0.1667, 0.8333, 0.5], ["Ga", 0.0, 0.0, 0.5], ["Ga", 0.1667, 0.3333, 0.5], ["Ga", 0.3333, 0.6667, 0.5], ["Ga", 0.3333, 0.1667, 0.5], ["Ga", 0.5, 0.5, 0.5], ["Ga", 0.6667, 0.8333, 0.5], ["Ga", 0.5, 0.0, 0.5], ["Ga", 0.6667, 0.3333, 0.5], ["Ga", 0.8333, 0.6667, 0.5], ["Ga", 0.8333, 0.1667, 0.5], ["N", 0.1667, 0.6667, 0.486], ["N", 0.3333, 1.0, 0.486], ["N", 0.1667, 0.1667, 0.486], ["N", 0.3333, 0.5, 0.486], ["N", 0.5, 0.8333, 0.486], ["N", 0.5, 0.3333, 0.486], ["N", 0.6667, 0.6667, 0.486], ["N", 0.8333, 1.0, 0.486], ["N", 0.6667, 0.1667, 0.486], ["N", 0.8333, 0.5, 0.486], ["N", 0.0, 0.8333, 0.486], ["N", 1.0, 0.3333, 0.486], ["Ga", 0.1667, 0.6667, 0.4432], ["Ga", 0.3333, 1.0, 0.4432], ["Ga", 0.1667, 0.1667, 0.4432], ["Ga", 0.3333, 0.5, 0.4432], ["Ga", 0.5, 0.8333, 0.4432], ["Ga", 0.5, 0.3333, 0.4432], ["Ga", 0.6667, 0.6667, 0.4432], ["Ga", 0.8333, 1.0, 0.4432], ["Ga", 0.6667, 0.1667, 0.4432], ["Ga", 0.8333, 0.5, 0.4432], ["Ga", 0.0, 0.8333, 0.4432], ["Ga", 1.0, 0.3333, 0.4432], ["N", 0.0, 0.5, 0.4292], ["N", 0.1667, 0.8333, 0.4292], ["N", 0.0, 0.0, 0.4292], ["N", 0.1667, 0.3333, 0.4292], ["N", 0.3333, 0.6667, 0.4292], ["N", 0.3333, 0.1667, 0.4292], ["N", 0.5, 0.5, 0.4292], ["N", 0.6667, 0.8333, 0.4292], ["N", 0.5, 0.0, 0.4292], ["N", 0.6667, 0.3333, 0.4292], ["N", 0.8333, 0.6667, 0.4292], ["N", 0.8333, 0.1667, 0.4292], ["Ga", 0.0, 0.5, 0.3864], ["Ga", 0.1667, 0.8333, 0.3864], ["Ga", 0.0, 0.0, 0.3864], ["Ga", 0.1667, 0.3333, 0.3864], ["Ga", 0.3333, 0.6667, 0.3864], ["Ga", 0.3333, 0.1667, 0.3864], ["Ga", 0.5, 0.5, 0.3864], ["Ga", 0.6667, 0.8333, 0.3864], ["Ga", 0.5, 0.0, 0.3864], ["Ga", 0.6667, 0.3333, 0.3864], ["Ga", 0.8333, 0.6667, 0.3864], ["Ga", 0.8333, 0.1667, 0.3864], ["N", 0.1667, 0.6667, 0.3724], ["N", 0.3333, 1.0, 0.3724], ["N", 0.1667, 0.1667, 0.3724], ["N", 0.3333, 0.5, 0.3724], ["N", 0.5, 0.8333, 0.3724], ["N", 0.5, 0.3333, 0.3724], ["N", 0.6667, 0.6667, 0.3724], ["N", 0.8333, 1.0, 0.3724], ["N", 0.6667, 0.1667, 0.3724], ["N", 0.8333, 0.5, 0.3724], ["N", 0.0, 0.8333, 0.3724], ["N", 1.0, 0.3333, 0.3724], ["H", 0.3333, 1.0, 0.3501], ["H", 0.1667, 0.1667, 0.3501], ["H", 0.3333, 0.5, 0.3501], ["H", 0.5, 0.8333, 0.3501], ["H", 0.6667, 0.6667, 0.3501], ["H", 0.6667, 0.1667, 0.3501], ["H", 0.8333, 0.5, 0.3501], ["H", 0.0, 0.8333, 0.3501], ["H", 1.0, 0.3333, 0.3501], ["Ga", 0.9976, 0.4921, 0.9976], ["Ga", 0.1636, 0.8345, 0.9977], ["Ga", 0.995, 0.0085, 0.9991], ["Ga", 0.1782, 0.3327, 0.9997], ["Ga", 0.3326, 0.6797, 0.9976], ["Ga", 0.3322, 0.1563, 0.0031], ["Ga", 0.5014, 0.5081, 0.9987], ["Ga", 0.6664, 0.8319, 0.9991], ["Ga", 0.5002, 0.0024, 0.0094], ["Ga", 0.6624, 0.3431, 0.001], ["Ga", 0.8442, 0.6774, 0.9998], ["Ga", 0.8272, 0.1663, 0.0005], ["N", 0.16, 0.6648, 0.0121], ["N", 0.3279, 0.9888, 0.0169], ["N", 0.1675, 0.1639, 0.0148], ["N", 0.3357, 0.5113, 0.0124], ["N", 0.5021, 0.835, 0.0148], ["N", 0.4932, 0.3366, 0.0143], ["N", 0.6711, 0.668, 0.0135], ["N", 0.8266, 0.0006, 0.0144], ["N", 0.6643, 0.175, 0.0151], ["N", 0.8376, 0.5041, 0.0132], ["N", 0.005, 0.8449, 0.0138], ["N", 0.0028, 0.3289, 0.0126], ["Ga", 0.1657, 0.6665, 0.0555], ["Ga", 0.3304, 0.998, 0.0589], ["Ga", 0.1657, 0.1659, 0.0571], ["Ga", 0.334, 0.5019, 0.0559], ["Ga", 0.5002, 0.8307, 0.0577], ["Ga", 0.4992, 0.3345, 0.0569], ["Ga", 0.6674, 0.6665, 0.0564], ["Ga", 0.8326, 0.9996, 0.0567], ["Ga", 0.6685, 0.1696, 0.0582], ["Ga", 0.8353, 0.5016, 0.0563], ["Ga", 0.0013, 0.8354, 0.0564], ["Ga", 0.0012, 0.3335, 0.056], ["N", 0.0, 0.5, 0.0708], ["N", 0.1667, 0.8333, 0.0708], ["N", 0.0, 0.0, 0.0708], ["N", 0.1667, 0.3333, 0.0708], ["N", 0.3333, 0.6667, 0.0708], ["N", 0.3333, 0.1667, 0.0708], ["N", 0.5, 0.5, 0.0708], ["N", 0.6667, 0.8333, 0.0708], ["N", 0.5, 0.0, 0.0708], ["N", 0.6667, 0.3333, 0.0708], ["N", 0.8333, 0.6667, 0.0708], ["N", 0.8333, 0.1667, 0.0708], ["Ga", 0.0, 0.5, 0.1136], ["Ga", 0.1667, 0.8333, 0.1136], ["Ga", 0.0, 0.0, 0.1136], ["Ga", 0.1667, 0.3333, 0.1136], ["Ga", 0.3333, 0.6667, 0.1136], ["Ga", 0.3333, 0.1667, 0.1136], ["Ga", 0.5, 0.5, 0.1136], ["Ga", 0.6667, 0.8333, 0.1136], ["Ga", 0.5, 0.0, 0.1136], ["Ga", 0.6667, 0.3333, 0.1136], ["Ga", 0.8333, 0.6667, 0.1136], ["Ga", 0.8333, 0.1667, 0.1136], ["N", 0.1667, 0.6667, 0.1276], ["N", 0.3333, 1.0, 0.1276], ["N", 0.1667, 0.1667, 0.1276], ["N", 0.3333, 0.5, 0.1276], ["N", 0.5, 0.8333, 0.1276], ["N", 0.5, 0.3333, 0.1276], ["N", 0.6667, 0.6667, 0.1276], ["N", 0.8333, 1.0, 0.1276], ["N", 0.6667, 0.1667, 0.1276], ["N", 0.8333, 0.5, 0.1276], ["N", 0.0, 0.8333, 0.1276], ["N", 1.0, 0.3333, 0.1276], ["Ga", 0.1667, 0.6667, 0.1704], ["Ga", 0.3333, 1.0, 0.1704], ["Ga", 0.1667, 0.1667, 0.1704], ["Ga", 0.3333, 0.5, 0.1704], ["Ga", 0.5, 0.8333, 0.1704], ["Ga", 0.5, 0.3333, 0.1704], ["Ga", 0.6667, 0.6667, 0.1704], ["Ga", 0.8333, 1.0, 0.1704], ["Ga", 0.6667, 0.1667, 0.1704], ["Ga", 0.8333, 0.5, 0.1704], ["Ga", 0.0, 0.8333, 0.1704], ["Ga", 1.0, 0.3333, 0.1704], ["N", 0.0, 0.5, 0.1844], ["N", 0.1667, 0.8333, 0.1844], ["N", 0.0, 0.0, 0.1844], ["N", 0.1667, 0.3333, 0.1844], ["N", 0.3333, 0.6667, 0.1844], ["N", 0.3333, 0.1667, 0.1844], ["N", 0.5, 0.5, 0.1844], ["N", 0.6667, 0.8333, 0.1844], ["N", 0.5, 0.0, 0.1844], ["N", 0.6667, 0.3333, 0.1844], ["N", 0.8333, 0.6667, 0.1844], ["N", 0.8333, 0.1667, 0.1844], ["Ga", 0.0, 0.5, 0.2272], ["Ga", 0.1667, 0.8333, 0.2272], ["Ga", 0.0, 0.0, 0.2272], ["Ga", 0.1667, 0.3333, 0.2272], ["Ga", 0.3333, 0.6667, 0.2272], ["Ga", 0.3333, 0.1667, 0.2272], ["Ga", 0.5, 0.5, 0.2272], ["Ga", 0.6667, 0.8333, 0.2272], ["Ga", 0.5, 0.0, 0.2272], ["Ga", 0.6667, 0.3333, 0.2272], ["Ga", 0.8333, 0.6667, 0.2272], ["Ga", 0.8333, 0.1667, 0.2272], ["N", 0.1667, 0.6667, 0.2412], ["N", 0.3333, 1.0, 0.2412], ["N", 0.1667, 0.1667, 0.2412], ["N", 0.3333, 0.5, 0.2412], ["N", 0.5, 0.8333, 0.2412], ["N", 0.5, 0.3333, 0.2412], ["N", 0.6667, 0.6667, 0.2412], ["N", 0.8333, 1.0, 0.2412], ["N", 0.6667, 0.1667, 0.2412], ["N", 0.8333, 0.5, 0.2412], ["N", 0.0, 0.8333, 0.2412], ["N", 1.0, 0.3333, 0.2412], ["H", 0.3333, 1.0, 0.2635], ["H", 0.1667, 0.1667, 0.2635], ["H", 0.3333, 0.5, 0.2635], ["H", 0.5, 0.8333, 0.2635], ["H", 0.6667, 0.6667, 0.2635], ["H", 0.6667, 0.1667, 0.2635], ["H", 0.8333, 0.5, 0.2635], ["H", 0.0, 0.8333, 0.2635], ["H", 1.0, 0.3333, 0.2635], ["O", 0.347, 0.7445, 0.9592], ["Dy", 0.3112, 0.8764, 0.7883], ["Dy", 0.7695, 0.2274, 0.8027], ["O", 0.7806, 0.1609, 0.9614], ["Zr", 0.7383, 0.8957, 0.8048], ["O", 0.6761, 0.3669, 0.8027], ["Dy", 0.1188, 0.6513, 0.929], ["O", 0.2858, 0.1698, 0.7064], ["O", 0.0981, 0.837, 0.7003], ["O", 0.1826, 0.5762, 0.7066], ["O", 0.3932, 0.3955, 0.9001], ["O", 0.3394, 0.9859, 0.8345], ["O", 0.8839, 0.7179, 0.96], ["Dy", 0.3202, 0.9985, 0.6965], ["Zr", 0.7351, 0.2832, 0.9318], ["O", 0.2488, 0.7023, 0.8359], ["O", 0.5082, 0.5093, 0.6584], ["O", 0.909, 0.9843, 0.8999], ["Dy", 0.7171, 0.5794, 0.9349], ["O", 0.7281, 0.5738, 0.8597], ["O", 0.3643, 0.9403, 0.7395], ["Dy", 0.1399, 0.7942, 0.8588], ["O", 0.6754, 0.9291, 0.7575], ["Dy", 0.7632, 0.9945, 0.9307], ["O", 0.9344, 0.3531, 0.8389], ["O", 0.9944, 0.2719, 0.7113], ["O", 0.7539, 0.6937, 0.7126], ["O", 0.6533, 0.6848, 0.9014], ["O", 0.6089, 0.0902, 0.702], ["Dy", 0.9213, 0.156, 0.8595], ["O", 0.1196, 0.2932, 0.8856], ["O", 0.9685, 0.0333, 0.9597], ["Dy", 0.1535, 0.4558, 0.7446], ["O", 0.9722, 0.787, 0.8913], ["O", 0.2312, 0.5375, 0.9191], ["O", 0.9118, 0.9415, 0.7742], ["O", 0.8399, 0.8119, 0.8286], ["Zr", 0.8161, 0.81, 0.8729], ["O", 0.1364, 0.239, 0.761], ["Dy", 0.0419, 0.9257, 0.9313], ["O", 0.269, 0.8381, 0.8984], ["O", 0.9827, 0.4575, 0.6531], ["Dy", 0.0438, 0.6258, 0.684], ["O", 0.7325, 0.9399, 0.8558], ["O", 0.2476, 0.6376, 0.7794], ["O", 0.5271, 0.0799, 0.7862], ["O", 0.5107, 0.5027, 0.8229], ["O", 0.8514, 0.2208, 0.9052], ["O", 0.6717, 0.3316, 0.6566], ["Dy", 0.7752, 0.4243, 0.7507], ["O", 0.8569, 0.477, 0.7066], ["Dy", 0.1068, 0.1787, 0.6868], ["Dy", 0.4101, 0.6254, 0.8118], ["Dy", 0.0707, 0.3239, 0.9322], ["O", 0.4387, 0.6347, 0.8641], ["Zr", 0.2419, 0.2045, 0.8764], ["O", 0.5482, 0.9028, 0.911], ["O", 0.235, 0.1014, 0.9118], ["O", 0.6474, 0.8147, 0.9594], ["O", 0.4255, 0.9922, 0.6527], ["O", 0.1665, 0.8446, 0.9567], ["O", 0.7569, 0.2074, 0.7526], ["O", 0.9936, 0.4588, 0.9568], ["Dy", 0.6643, 0.4866, 0.6854], ["O", 0.5105, 0.7801, 0.7066], ["O", 0.3487, 0.2047, 0.791], ["O", 0.5353, 0.8566, 0.8147], ["Dy", 0.9792, 0.8279, 0.745], ["Dy", 0.8213, 0.2791, 0.6825], ["Dy", 0.3503, 0.5621, 0.683], ["Dy", 0.5698, 0.9174, 0.6702], ["Dy", 0.847, 0.4595, 0.8646], ["O", 0.3598, 0.7121, 0.653], ["O", 0.4275, 0.2769, 0.8553], ["Dy", 0.9081, 0.1108, 0.7472], ["O", 0.2009, 0.445, 0.8247], ["O", 0.6581, 0.3761, 0.9614], ["Dy", 0.5961, 0.7034, 0.7384], ["O", 0.9476, 0.9925, 0.7138], ["O", 0.7845, 0.1149, 0.6526], ["Zr", 0.0803, 0.5281, 0.8105], ["O", 0.8594, 0.6571, 0.6553], ["O", 0.1394, 0.9094, 0.7807], ["O", 0.7928, 0.4617, 0.9106], ["O", 0.3668, 0.1169, 0.9662], ["Dy", 0.114, 0.0859, 0.7975], ["O", 0.6944, 0.8288, 0.6523], ["O", 0.5437, 0.1744, 0.9188], ["Dy", 0.4008, 0.2912, 0.9408], ["Dy", 0.5204, 0.9344, 0.8585], ["Zr", 0.4793, 0.1914, 0.8198], ["Dy", 0.4647, 0.6783, 0.9283], ["Dy", 0.2106, 0.5204, 0.8704], ["O", 0.0549, 0.5792, 0.8834], ["Dy", 0.7452, 0.5983, 0.8083], ["O", 0.2003, 0.3561, 0.6562], ["O", 0.5115, 0.519, 0.9575], ["O", 0.2198, 0.3146, 0.961], ["Zr", 0.523, 0.5039, 0.8654], ["O", 0.3764, 0.4968, 0.7327], ["O", 0.877, 0.1084, 0.8082], ["Dy", 0.3925, 0.9629, 0.934], ["O", 0.0373, 0.02, 0.6524], ["O", 0.5813, 0.387, 0.73], ["O", 0.8577, 0.6312, 0.7671], ["O", 0.0941, 0.0953, 0.8464], ["Dy", 0.8684, 0.8419, 0.677], ["O", 0.9693, 0.4181, 0.7758], ["O", 0.6343, 0.1561, 0.8443], ["Dy", 0.3676, 0.2977, 0.7462], ["O", 0.9674, 0.6161, 0.8287], ["O", 0.6252, 0.6964, 0.786], ["Zr", 0.5742, 0.0272, 0.7438]]}, "structure_after_r2scan": {"lattice_angstrom": [[9.567, 5.524, 0.0], [-9.567, 5.524, 0.0], [0.0, 0.0, 45.725]], "sites_fractional": [["Ga", 0.9933, 0.4876, 0.6146], ["Ga", 0.1642, 0.8314, 0.6064], ["Ga", 0.0047, 0.0058, 0.6135], ["Ga", 0.1705, 0.3405, 0.617], ["Ga", 0.3398, 0.674, 0.6144], ["Ga", 0.3334, 0.1709, 0.6069], ["Ga", 0.501, 0.5035, 0.6182], ["Ga", 0.6747, 0.8319, 0.613], ["Ga", 0.4901, 0.0042, 0.6148], ["Ga", 0.6688, 0.3312, 0.617], ["Ga", 0.8336, 0.6587, 0.6153], ["Ga", 0.8267, 0.1573, 0.6142], ["N", 0.1647, 0.6633, 0.6005], ["N", 0.3276, 0.0011, 0.5975], ["N", 0.1689, 0.1737, 0.5993], ["N", 0.337, 0.5048, 0.6008], ["N", 0.5065, 0.8422, 0.6004], ["N", 0.5028, 0.3366, 0.6013], ["N", 0.6683, 0.6613, 0.6001], ["N", 0.8379, 0.9989, 0.5985], ["N", 0.6611, 0.1649, 0.6001], ["N", 0.8324, 0.4954, 0.5996], ["N", 0.9974, 0.8324, 0.5999], ["N", 0.9988, 0.3252, 0.6001], ["Ga", 0.1662, 0.6635, 0.5567], ["Ga", 0.3346, 0.0006, 0.5548], ["Ga", 0.1653, 0.1683, 0.5565], ["Ga", 0.3343, 0.5001, 0.5582], ["Ga", 0.5017, 0.8351, 0.5577], ["Ga", 0.5037, 0.3371, 0.5574], ["Ga", 0.6665, 0.6653, 0.5577], ["Ga", 0.8333, 0.0003, 0.5568], ["Ga", 0.6664, 0.1672, 0.5577], ["Ga", 0.833, 0.4992, 0.5575], ["Ga", 0.9969, 0.8327, 0.5566], ["Ga", 1.0, 0.3314, 0.5578], ["N", 0.0, 0.5, 0.5428], ["N", 0.1667, 0.8333, 0.5428], ["N", 0.0, 0.0, 0.5428], ["N", 0.1667, 0.3333, 0.5428], ["N", 0.3333, 0.6667, 0.5428], ["N", 0.3333, 0.1667, 0.5428], ["N", 0.5, 0.5, 0.5428], ["N", 0.6667, 0.8333, 0.5428], ["N", 0.5, 0.0, 0.5428], ["N", 0.6667, 0.3333, 0.5428], ["N", 0.8333, 0.6667, 0.5428], ["N", 0.8333, 0.1667, 0.5428], ["Ga", 0.0, 0.5, 0.5], ["Ga", 0.1667, 0.8333, 0.5], ["Ga", 0.0, 0.0, 0.5], ["Ga", 0.1667, 0.3333, 0.5], ["Ga", 0.3333, 0.6667, 0.5], ["Ga", 0.3333, 0.1667, 0.5], ["Ga", 0.5, 0.5, 0.5], ["Ga", 0.6667, 0.8333, 0.5], ["Ga", 0.5, 0.0, 0.5], ["Ga", 0.6667, 0.3333, 0.5], ["Ga", 0.8333, 0.6667, 0.5], ["Ga", 0.8333, 0.1667, 0.5], ["N", 0.1667, 0.6667, 0.486], ["N", 0.3333, 1.0, 0.486], ["N", 0.1667, 0.1667, 0.486], ["N", 0.3333, 0.5, 0.486], ["N", 0.5, 0.8333, 0.486], ["N", 0.5, 0.3333, 0.486], ["N", 0.6667, 0.6667, 0.486], ["N", 0.8333, 1.0, 0.486], ["N", 0.6667, 0.1667, 0.486], ["N", 0.8333, 0.5, 0.486], ["N", 0.0, 0.8333, 0.486], ["N", 1.0, 0.3333, 0.486], ["Ga", 0.1667, 0.6667, 0.4432], ["Ga", 0.3333, 1.0, 0.4432], ["Ga", 0.1667, 0.1667, 0.4432], ["Ga", 0.3333, 0.5, 0.4432], ["Ga", 0.5, 0.8333, 0.4432], ["Ga", 0.5, 0.3333, 0.4432], ["Ga", 0.6667, 0.6667, 0.4432], ["Ga", 0.8333, 1.0, 0.4432], ["Ga", 0.6667, 0.1667, 0.4432], ["Ga", 0.8333, 0.5, 0.4432], ["Ga", 0.0, 0.8333, 0.4432], ["Ga", 1.0, 0.3333, 0.4432], ["N", 0.0, 0.5, 0.4292], ["N", 0.1667, 0.8333, 0.4292], ["N", 0.0, 0.0, 0.4292], ["N", 0.1667, 0.3333, 0.4292], ["N", 0.3333, 0.6667, 0.4292], ["N", 0.3333, 0.1667, 0.4292], ["N", 0.5, 0.5, 0.4292], ["N", 0.6667, 0.8333, 0.4292], ["N", 0.5, 0.0, 0.4292], ["N", 0.6667, 0.3333, 0.4292], ["N", 0.8333, 0.6667, 0.4292], ["N", 0.8333, 0.1667, 0.4292], ["Ga", 0.0, 0.5, 0.3864], ["Ga", 0.1667, 0.8333, 0.3864], ["Ga", 0.0, 0.0, 0.3864], ["Ga", 0.1667, 0.3333, 0.3864], ["Ga", 0.3333, 0.6667, 0.3864], ["Ga", 0.3333, 0.1667, 0.3864], ["Ga", 0.5, 0.5, 0.3864], ["Ga", 0.6667, 0.8333, 0.3864], ["Ga", 0.5, 0.0, 0.3864], ["Ga", 0.6667, 0.3333, 0.3864], ["Ga", 0.8333, 0.6667, 0.3864], ["Ga", 0.8333, 0.1667, 0.3864], ["N", 0.1667, 0.6667, 0.3724], ["N", 0.3333, 1.0, 0.3724], ["N", 0.1667, 0.1667, 0.3724], ["N", 0.3333, 0.5, 0.3724], ["N", 0.5, 0.8333, 0.3724], ["N", 0.5, 0.3333, 0.3724], ["N", 0.6667, 0.6667, 0.3724], ["N", 0.8333, 1.0, 0.3724], ["N", 0.6667, 0.1667, 0.3724], ["N", 0.8333, 0.5, 0.3724], ["N", 0.0, 0.8333, 0.3724], ["N", 1.0, 0.3333, 0.3724], ["H", 0.3333, 1.0, 0.3501], ["H", 0.1667, 0.1667, 0.3501], ["H", 0.3333, 0.5, 0.3501], ["H", 0.5, 0.8333, 0.3501], ["H", 0.6667, 0.6667, 0.3501], ["H", 0.6667, 0.1667, 0.3501], ["H", 0.8333, 0.5, 0.3501], ["H", 0.0, 0.8333, 0.3501], ["H", 1.0, 0.3333, 0.3501], ["Ga", 0.9986, 0.4917, 0.9973], ["Ga", 0.1641, 0.8342, 0.9974], ["Ga", 0.9949, 0.008, 0.9985], ["Ga", 0.1787, 0.3318, 0.9992], ["Ga", 0.3331, 0.6797, 0.9972], ["Ga", 0.333, 0.1556, 0.0027], ["Ga", 0.5021, 0.508, 0.9983], ["Ga", 0.6664, 0.8317, 0.9987], ["Ga", 0.5002, 0.0026, 0.0086], ["Ga", 0.6628, 0.3428, 0.0005], ["Ga", 0.8442, 0.677, 0.9993], ["Ga", 0.8273, 0.1657, 0.0001], ["N", 0.1606, 0.6648, 0.0121], ["N", 0.3278, 0.9883, 0.0169], ["N", 0.1681, 0.1632, 0.0146], ["N", 0.3361, 0.5109, 0.0122], ["N", 0.5023, 0.8352, 0.0146], ["N", 0.494, 0.3366, 0.0142], ["N", 0.6715, 0.6681, 0.0134], ["N", 0.827, 0.0004, 0.0142], ["N", 0.6648, 0.1751, 0.0149], ["N", 0.8382, 0.504, 0.013], ["N", 0.0052, 0.8445, 0.0135], ["N", 0.0034, 0.3283, 0.0125], ["Ga", 0.1656, 0.6665, 0.0553], ["Ga", 0.3304, 0.9978, 0.0586], ["Ga", 0.1658, 0.1658, 0.0567], ["Ga", 0.334, 0.5019, 0.0556], ["Ga", 0.5003, 0.831, 0.0573], ["Ga", 0.4993, 0.3347, 0.0566], ["Ga", 0.6676, 0.6665, 0.0561], ["Ga", 0.8326, 0.9995, 0.0565], ["Ga", 0.6685, 0.1697, 0.0578], ["Ga", 0.8353, 0.5016, 0.056], ["Ga", 0.0013, 0.8355, 0.056], ["Ga", 0.0013, 0.3333, 0.0558], ["N", 0.0, 0.5, 0.0708], ["N", 0.1667, 0.8333, 0.0708], ["N", 0.0, 0.0, 0.0708], ["N", 0.1667, 0.3333, 0.0708], ["N", 0.3333, 0.6667, 0.0708], ["N", 0.3333, 0.1667, 0.0708], ["N", 0.5, 0.5, 0.0708], ["N", 0.6667, 0.8333, 0.0708], ["N", 0.5, 0.0, 0.0708], ["N", 0.6667, 0.3333, 0.0708], ["N", 0.8333, 0.6667, 0.0708], ["N", 0.8333, 0.1667, 0.0708], ["Ga", 0.0, 0.5, 0.1136], ["Ga", 0.1667, 0.8333, 0.1136], ["Ga", 0.0, 0.0, 0.1136], ["Ga", 0.1667, 0.3333, 0.1136], ["Ga", 0.3333, 0.6667, 0.1136], ["Ga", 0.3333, 0.1667, 0.1136], ["Ga", 0.5, 0.5, 0.1136], ["Ga", 0.6667, 0.8333, 0.1136], ["Ga", 0.5, 0.0, 0.1136], ["Ga", 0.6667, 0.3333, 0.1136], ["Ga", 0.8333, 0.6667, 0.1136], ["Ga", 0.8333, 0.1667, 0.1136], ["N", 0.1667, 0.6667, 0.1276], ["N", 0.3333, 1.0, 0.1276], ["N", 0.1667, 0.1667, 0.1276], ["N", 0.3333, 0.5, 0.1276], ["N", 0.5, 0.8333, 0.1276], ["N", 0.5, 0.3333, 0.1276], ["N", 0.6667, 0.6667, 0.1276], ["N", 0.8333, 1.0, 0.1276], ["N", 0.6667, 0.1667, 0.1276], ["N", 0.8333, 0.5, 0.1276], ["N", 0.0, 0.8333, 0.1276], ["N", 1.0, 0.3333, 0.1276], ["Ga", 0.1667, 0.6667, 0.1704], ["Ga", 0.3333, 1.0, 0.1704], ["Ga", 0.1667, 0.1667, 0.1704], ["Ga", 0.3333, 0.5, 0.1704], ["Ga", 0.5, 0.8333, 0.1704], ["Ga", 0.5, 0.3333, 0.1704], ["Ga", 0.6667, 0.6667, 0.1704], ["Ga", 0.8333, 1.0, 0.1704], ["Ga", 0.6667, 0.1667, 0.1704], ["Ga", 0.8333, 0.5, 0.1704], ["Ga", 0.0, 0.8333, 0.1704], ["Ga", 1.0, 0.3333, 0.1704], ["N", 0.0, 0.5, 0.1844], ["N", 0.1667, 0.8333, 0.1844], ["N", 0.0, 0.0, 0.1844], ["N", 0.1667, 0.3333, 0.1844], ["N", 0.3333, 0.6667, 0.1844], ["N", 0.3333, 0.1667, 0.1844], ["N", 0.5, 0.5, 0.1844], ["N", 0.6667, 0.8333, 0.1844], ["N", 0.5, 0.0, 0.1844], ["N", 0.6667, 0.3333, 0.1844], ["N", 0.8333, 0.6667, 0.1844], ["N", 0.8333, 0.1667, 0.1844], ["Ga", 0.0, 0.5, 0.2272], ["Ga", 0.1667, 0.8333, 0.2272], ["Ga", 0.0, 0.0, 0.2272], ["Ga", 0.1667, 0.3333, 0.2272], ["Ga", 0.3333, 0.6667, 0.2272], ["Ga", 0.3333, 0.1667, 0.2272], ["Ga", 0.5, 0.5, 0.2272], ["Ga", 0.6667, 0.8333, 0.2272], ["Ga", 0.5, 0.0, 0.2272], ["Ga", 0.6667, 0.3333, 0.2272], ["Ga", 0.8333, 0.6667, 0.2272], ["Ga", 0.8333, 0.1667, 0.2272], ["N", 0.1667, 0.6667, 0.2412], ["N", 0.3333, 1.0, 0.2412], ["N", 0.1667, 0.1667, 0.2412], ["N", 0.3333, 0.5, 0.2412], ["N", 0.5, 0.8333, 0.2412], ["N", 0.5, 0.3333, 0.2412], ["N", 0.6667, 0.6667, 0.2412], ["N", 0.8333, 1.0, 0.2412], ["N", 0.6667, 0.1667, 0.2412], ["N", 0.8333, 0.5, 0.2412], ["N", 0.0, 0.8333, 0.2412], ["N", 1.0, 0.3333, 0.2412], ["H", 0.3333, 1.0, 0.2635], ["H", 0.1667, 0.1667, 0.2635], ["H", 0.3333, 0.5, 0.2635], ["H", 0.5, 0.8333, 0.2635], ["H", 0.6667, 0.6667, 0.2635], ["H", 0.6667, 0.1667, 0.2635], ["H", 0.8333, 0.5, 0.2635], ["H", 0.0, 0.8333, 0.2635], ["H", 1.0, 0.3333, 0.2635], ["O", 0.3475, 0.7435, 0.9588], ["Dy", 0.313, 0.8748, 0.7884], ["Dy", 0.7703, 0.2261, 0.8029], ["O", 0.7788, 0.1583, 0.9612], ["Zr", 0.7385, 0.8937, 0.8049], ["O", 0.6755, 0.3648, 0.8025], ["Dy", 0.1206, 0.6503, 0.9286], ["O", 0.2837, 0.1651, 0.7069], ["O", 0.096, 0.8345, 0.7001], ["O", 0.1808, 0.5717, 0.707], ["O", 0.3941, 0.3936, 0.8999], ["O", 0.3381, 0.9829, 0.8339], ["O", 0.883, 0.716, 0.9595], ["Dy", 0.318, 0.9943, 0.6971], ["Zr", 0.7356, 0.2809, 0.9312], ["O", 0.2501, 0.7003, 0.8358], ["O", 0.5084, 0.5074, 0.6583], ["O", 0.9096, 0.9832, 0.8995], ["Dy", 0.7169, 0.5769, 0.9343], ["O", 0.7285, 0.5717, 0.8597], ["O", 0.366, 0.9391, 0.7393], ["Dy", 0.141, 0.7936, 0.8582], ["O", 0.6752, 0.9252, 0.7573], ["Dy", 0.7631, 0.9935, 0.9301], ["O", 0.9343, 0.3512, 0.8388], ["O", 0.9941, 0.2698, 0.7115], ["O", 0.7524, 0.6898, 0.7126], ["O", 0.6542, 0.6843, 0.9012], ["O", 0.6112, 0.0865, 0.7022], ["Dy", 0.9226, 0.1539, 0.8593], ["O", 0.1211, 0.292, 0.8853], ["O", 0.9678, 0.031, 0.9592], ["Dy", 0.154, 0.4527, 0.7453], ["O", 0.973, 0.7857, 0.8907], ["O", 0.233, 0.5363, 0.9189], ["O", 0.912, 0.9385, 0.774], ["O", 0.8408, 0.81, 0.8284], ["Zr", 0.8162, 0.8084, 0.8725], ["O", 0.1366, 0.2354, 0.7606], ["Dy", 0.0417, 0.9234, 0.9307], ["O", 0.269, 0.8369, 0.8978], ["O", 0.9804, 0.4547, 0.6533], ["Dy", 0.0421, 0.6217, 0.6847], ["O", 0.7322, 0.9379, 0.8555], ["O", 0.2482, 0.6356, 0.7793], ["O", 0.5268, 0.0781, 0.7858], ["O", 0.5115, 0.5008, 0.8227], ["O", 0.853, 0.2189, 0.9051], ["O", 0.6719, 0.3302, 0.6566], ["Dy", 0.7742, 0.4218, 0.7509], ["O", 0.855, 0.4743, 0.7067], ["Dy", 0.1059, 0.1762, 0.6876], ["Dy", 0.4106, 0.6244, 0.8118], ["Dy", 0.0729, 0.3235, 0.9315], ["O", 0.4397, 0.6337, 0.8636], ["Zr", 0.2427, 0.2021, 0.8764], ["O", 0.5479, 0.901, 0.9107], ["O", 0.2363, 0.1001, 0.9121], ["O", 0.6471, 0.8146, 0.9592], ["O", 0.4233, 0.9887, 0.6529], ["O", 0.1672, 0.8437, 0.9564], ["O", 0.7582, 0.2062, 0.7528], ["O", 0.9968, 0.4581, 0.9568], ["Dy", 0.6632, 0.4843, 0.6858], ["O", 0.5094, 0.774, 0.7064], ["O", 0.3474, 0.1994, 0.7906], ["O", 0.535, 0.8553, 0.8142], ["Dy", 0.979, 0.8256, 0.7453], ["Dy", 0.8199, 0.2752, 0.6834], ["Dy", 0.3498, 0.5584, 0.6836], ["Dy", 0.5684, 0.9133, 0.6706], ["Dy", 0.8503, 0.4605, 0.8644], ["O", 0.3605, 0.7089, 0.6532], ["O", 0.4261, 0.2746, 0.8548], ["Dy", 0.9083, 0.1092, 0.7476], ["O", 0.2015, 0.4429, 0.8245], ["O", 0.6585, 0.3743, 0.961], ["Dy", 0.5954, 0.6988, 0.7388], ["O", 0.9461, 0.9901, 0.7139], ["O", 0.7835, 0.1138, 0.6526], ["Zr", 0.0809, 0.5258, 0.8105], ["O", 0.8594, 0.6549, 0.6553], ["O", 0.1402, 0.9065, 0.7802], ["O", 0.7962, 0.461, 0.9106], ["O", 0.3714, 0.1162, 0.9661], ["Dy", 0.1136, 0.0813, 0.7977], ["O", 0.6962, 0.8284, 0.6524], ["O", 0.5444, 0.1736, 0.9179], ["Dy", 0.4021, 0.2903, 0.9406], ["Dy", 0.5194, 0.9305, 0.8581], ["Zr", 0.4793, 0.189, 0.8196], ["Dy", 0.4668, 0.6782, 0.9278], ["Dy", 0.2123, 0.5195, 0.8701], ["O", 0.0576, 0.5792, 0.8831], ["Dy", 0.7451, 0.5961, 0.8084], ["O", 0.1993, 0.3533, 0.6564], ["O", 0.512, 0.5182, 0.9573], ["O", 0.2201, 0.3123, 0.9607], ["Zr", 0.5231, 0.5018, 0.8651], ["O", 0.3759, 0.4927, 0.7328], ["O", 0.8785, 0.1066, 0.8078], ["Dy", 0.3926, 0.962, 0.933], ["O", 0.0379, 0.0195, 0.6527], ["O", 0.5803, 0.3829, 0.7298], ["O", 0.8557, 0.6291, 0.7669], ["O", 0.0944, 0.0925, 0.8465], ["Dy", 0.8692, 0.8391, 0.6775], ["O", 0.9697, 0.4173, 0.7757], ["O", 0.6324, 0.1511, 0.8435], ["Dy", 0.3666, 0.2933, 0.7463], ["O", 0.9692, 0.615, 0.8287], ["O", 0.6261, 0.6946, 0.7862], ["Zr", 0.5759, 0.0261, 0.7442]]}, "definitions": "The barrier for holes is the channel's valence edge less the insulator's, and that for electrons is the insulator's conduction edge less the channel's. By our own rule, the glass's valence edge passes over one filled level for every 20 anions, which in oxides usually puts it 0.2 to 0.7 eV under the highest, and with nitrogen can put it further. Its conduction edge passes over up to as many empty levels that are spread over fewer than ten atoms.", "run_times": ["r²SCAN and HSE06 on the channel's crystal in our DFT code (4 atoms): 11 s on 16 vCPUs (Intel Xeon).", "melt, quench and vibrations of the glass with PET-MAD, 6 runs (104 atoms): 1,072 to 2,290 s each on 4 vCPUs (AMD EPYC, Intel Xeon).", "r²SCAN relaxation of the glass in our DFT code, 6 runs (104 atoms): 164 to 837 s each on 16 vCPUs (Intel Xeon).", "levels of the glass in our DFT code, once with HSE06 and twice with dielectric-dependent PBE0, 6 runs (104 atoms): 377 to 529 s each on 16 vCPUs (Intel Xeon).", "melt and quench of the insulator on the channel with PET-MAD, 10 runs (281 atoms): 565 to 1,528 s each on 16 vCPUs (AMD EPYC, Intel Xeon).", "r²SCAN relaxation of the stack in our DFT code, 10 runs (371 atoms): 270 to 709 s each on 16 vCPUs (AMD EPYC, Intel Xeon)."]}